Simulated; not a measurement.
{"formula": "NiAl", "space_group": "Pm-3m", "property": "the elastic constants, and the bulk, shear and Young's moduli, in a hybrid", "method": {"name": "small strains in a hybrid, starting from the crystal as relaxed in r²SCAN0", "program": "dft", "run_in": "r²SCAN0", "as_run": ["The DFT code strained the relaxed crystal in r²SCAN0. Its stresses are corrected for a coarse k-mesh by runs of r²SCAN. r²SCAN has next to no gap there, so that correction is rough. With unscreened exchange a metal's shear constants may be further off."], "in_general": "The crystal is strained slightly along each independent direction, in the hybrid that relaxed it and its own magnetic order. Each cell's atoms are relaxed on a coarse k-mesh, and r²SCAN's change of stress on a fine one corrects for that, except in a magnetic or correlated insulator, or where a strain nearly closes r²SCAN's gap. The moduli are Hill's means at 0 K. The DFT code relaxes the crystal and each strained cell's atoms, and gives the stresses. Our own scripts combine them and fit the constants."}, "caution": "Some of these results are doubtful; see the notes after them.", "structure": {"cell": {"a": 2.846}, "sites": [["Ni", "1a", 0, 0, 0], ["Al", "1b", 0.5, 0.5, 0.5]], "relaxed_in": "r²SCAN0", "starting_structure": "a measured one from the Crystallography Open Database"}, "values": {"bulk_modulus_in_GPa": 185, "shear_modulus_in_GPa": 98, "Young's_modulus_in_GPa": 250}, "notes_on_the_results": {"notes": ["The DFT code strained the relaxed crystal in r²SCAN0. Its stresses are corrected for a coarse k-mesh by runs of r²SCAN. r²SCAN has next to no gap there, so that correction is rough. With unscreened exchange a metal's shear constants may be further off.", "Elastic constants in GPa (atoms relaxed under strains of about 2%): C₁₁ = 273, C₁₂ = 140, C₄₄ = 128.", "A polycrystal, by Hill's mean: bulk modulus 185 GPa, shear modulus 98.0 GPa, Young's modulus 250 GPa, Poisson's ratio 0.27.", "With 2,916 k-points on the coarse mesh in place of 2,048, the bulk and shear moduli are 185 and 89.0 GPa, and single strains' stiffnesses move by up to 27%.", "Held at the hybrid's lattice and not its own, and with its atoms relaxed, r²SCAN gives a bulk modulus of 192 GPa and a shear modulus of 90.1 GPa."], "on_the_method": {"caveats": ["With 2,916 k-points on the coarse mesh in place of 2,048, the bulk and shear moduli are 185 and 89.0 GPa, and single strains' stiffnesses move by up to 27%."]}}, "run_times": {"this_calculation": ["r²SCAN relaxation in a fixed cell for the elastic constants (2 atoms, 29×29×29 k-mesh, 1 step): 16 s on 4 vCPUs (Intel Xeon).", "r²SCAN relaxation in a fixed cell for the elastic constants, 2 runs (2 atoms, 29×29×29 k-mesh, 1 step): 10 to 18 s each on 16 vCPUs.", "r²SCAN0 relaxation in a fixed cell for the elastic constants, 2 runs (2 atoms, 2,048 k-points, 1 step): 96 to 97 s each on 16 vCPUs (AMD EPYC).", "r²SCAN single point for the elastic constants, 6 runs (2 atoms): from 2 s (2,048 k-points) to 23 s (29×29×29 k-mesh) on 4 vCPUs, summing to 62 s.", "r²SCAN0 single point for the elastic constants, 2 runs (2 atoms, 2,916 k-points): 69 s to 2.0 min each on 16 vCPUs.", "Together these used 1.9 vCPU-hours."]}}